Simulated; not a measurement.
{"formula": "C15HClF10N2O2", "space_group": "Cmc2_1", "property": "Bader charges", "method": {"name": "r²SCAN+rVV10, with Bader's analysis of the density", "program": "our DFT code", "known_error": "In our tests on over 100 crystals, our DFT code's and VASP's mean charges of an element differed by 0.01 e in the median, and by about 0.3 e at most, in perchlorates, where our DFT code's match a calculation with all the electrons."}, "notes": ["Sites are numbered by element in the order of the structure's list, and are given only where an element's atoms differ by 0.05 e or more.", "A Bader charge is not an oxidation state: in a salt it's usually smaller, and in an alloy it also counts how the atoms share the space.", "Our own script averages the atoms' charges, and gives any maximum of the density on a bond between two like atoms of a non-metal or metalloid to those atoms.", "The remaining notes are on the crystal's structure and ground state.", "In a crystal of molecules, the gap in r²SCAN+rVV10 was typically 35 to 45% narrower than by G₀W₀ in our tests."], "structure": {"cell": {"a": 25.488, "b": 9.907, "c": 5.969}, "sites": [["C", "4a", 0, 0.2527, 0], ["C", "8b", 0.03, 0.2744, 0.3677], ["C", "8b", 0.096, 0.2596, 0.0667], ["C", "8b", 0.117, 0.3561, 0.9234], ["C", "8b", 0.1266, 0.1483, 0.123], ["C", "8b", 0.1671, 0.3421, 0.8365], ["C", "8b", 0.1767, 0.1332, 0.0378], ["C", "8b", 0.197, 0.2305, 0.8948], ["H", "4a", 0, 0.3189, 0.8546], ["O", "8b", 0.0582, 0.2793, 0.5295], ["N", "8b", 0.0443, 0.2715, 0.1461], ["Cl", "4a", 0, 0.0842, 0.8825], ["F", "8b", 0.0888, 0.4638, 0.868], ["F", "8b", 0.1072, 0.0526, 0.2547], ["F", "8b", 0.1866, 0.4356, 0.7001], ["F", "8b", 0.205, 0.0246, 0.0891], ["F", "8b", 0.2454, 0.2172, 0.8155]], "relaxed_in": "r²SCAN+rVV10", "starting_structure": "a measured one from the Crystallography Open Database"}, "values": {"mean_charges_e": {"C": 0.77, "H": 0.17, "O": -1.18, "N": -1.28, "Cl": -0.22, "F": -0.66}, "charges_of_unlike_sites_e": {"C1": 0.87, "C2": 1.55, "C3": 0.51, "C4": 0.66, "C5": 0.65, "C6": 0.67, "C7": 0.67, "C8": 0.66}, "mean_basin_volumes_Å3": {"C": 7.6, "H": 4.9, "O": 17.7, "N": 10.6, "Cl": 27.0, "F": 15.4}}, "ground_state": {"method": "r²SCAN+rVV10", "program": "our DFT code", "energy_above_hull_meV_per_atom": 300, "magnetic_order": "none"}, "notes_on_the_results": {"notes": ["The basins leave out 5% of the cell, where the density is under 0.001 electrons per bohr³.", "The remaining notes are on the crystal's structure and ground state.", "Its volume ends 5% smaller than in the measured structure from which it began. The calculation leaves out thermal and zero-point expansion."]}, "run_times": {"this_property": ["Our DFT code, r²SCAN+rVV10 single point with Bader charges (62 atoms, 60 k-points): 77 s on 16 vCPUs (Intel Xeon)."]}}